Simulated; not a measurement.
{"formula": "TiFe4Si2", "space_group": "P4_2/mnm", "property": "band gap", "method": {"name": "HSE06, without phonons or spin–orbit coupling", "program": "dft", "known_error": "In our tests HSE06 closed several narrow gaps, of up to 0.3 eV, and an optical one of 0.75 eV. A zero can also be false where the real crystal has a lower symmetry."}, "notes": ["The remaining notes are on the crystal's structure and ground state.", "r²SCAN puts the magnetic metals Cr, Fe and Co too low in energy beside many of their compounds, so one that has been made can seem unstable, most of all where that element is among its competing phases.", "r²SCAN can give a metal moments that are too large, or that the real one lacks, and can choose the wrong order."], "structure": {"cell": {"a": 6.749, "c": 3.893}, "sites": [["Ti", "2a", 0, 0, 0], ["Fe", "8i", 0.14, 0.6067, 0], ["Si", "4f", 0.2882, 0.2882, 0]], "relaxed_in": "r²SCAN", "starting_structure": "a guess, made by putting other elements into a structure that a learned potential had relaxed, and scaling its cell"}, "values": {"band_gap_eV": 0.0}, "ground_state": {"method": "r²SCAN", "program": "dft", "energy_above_hull_meV_per_atom": 121, "band_gap_eV": 0.0, "magnetic_order": "ferromagnetic"}, "notes_on_the_results": {"notes": ["Neither spin has a gap at the Fermi level in HSE06."]}, "run_times": {"this_property": ["HSE06 single point with band energies (14 atoms, 108 k-points, bands at 10 k-points, spin-polarised): 76 s on 16 vCPUs (AMD EPYC).", "HSE06 single point (14 atoms, 108 k-points, spin-polarised): 70 s on 16 vCPUs (AMD EPYC).", "Together these used 39 vCPU-minutes."]}}